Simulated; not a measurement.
{"formula": "LaSCl", "space_group": "P4/nmm", "property": "band gap", "method": {"name": "HSE06, without phonons or spin–orbit coupling, but for the values that name the coupling", "program": "dft", "known_error": "In our tests on 150 semiconductors to which it gave 1 to 4 eV, HSE06 missed the measured gap by 0.3 eV on average, and was up to about 1 eV too narrow in ionic ones."}, "notes": ["HSE06's band edges were sought on its k-mesh, at points where the ground state's bands lie at or near their edges, and where its own levels pointed to a narrower gap. So a place that symmetry doesn't fix is usually taken from those bands, and is only rough.", "Coordinates of k are in the reciprocal axes of the conventional cell."], "values": {"band_gap_eV": 3.74, "gap_type": "indirect", "valence_top_at": "near k = (0.21, 0.21, 0.5)", "conduction_bottom_at": "Γ", "least_direct_gap_eV": 3.99, "least_direct_gap_at": "Γ", "band_gap_with_spin_orbit_eV": 3.74}, "structure": {"origin_choice": 2, "cell": {"a": 4.85, "c": 6.892}, "sites": [["La", "2c", 0.25, 0.25, 0.2163], ["S", "2a", 0.75, 0.25, 0], ["Cl", "2b", 0.75, 0.25, 0.5]], "relaxed_in": "r²SCAN+rVV10", "starting_structure": "a calculated one from the Materials Project"}, "ground_state": {"method": "r²SCAN+rVV10", "program": "dft", "energy_above_hull_meV_per_atom": 29, "band_gap_eV": 3.17, "magnetic_order": "none"}, "notes_on_the_results": {"notes": ["Spin–orbit coupling doesn't change the gap in r²SCAN on this structure, and so is taken not to change HSE06's.", "The remaining notes are on the crystal's structure and ground state.", "The crystal's relaxation began in space group Pbcm with 72 atoms in the primitive cell, and ended within 0.03 Å of the higher symmetry of space group P4/nmm.", "Another structure of this formula, one built by analogy with a form of DySCl, in space group P2_1/c, lies 18 meV per atom below the crystal."]}, "run_times": {"this_property": ["HSE06 single point with band energies (6 atoms, 32 k-points, bands at 3 k-points): 19 s on 16 vCPUs (Intel Xeon).", "r²SCAN single point, 2 runs (6 atoms): 7 s (64 k-points) and 9 s (256 k-points) on 4 vCPUs (Intel Xeon).", "r²SCAN single point with band energies, 3 runs (6 atoms, 64 k-points): from 7 s (bands at 26 k-points) to 8 s (bands at 43 k-points) on 4 vCPUs (Intel Xeon), summing to 22 s.", "r²SCAN+SOC single point with band energies (6 atoms, 64 k-points, with a search for the band edges over many further k-points): 11 s on 16 vCPUs (Intel Xeon).", "Together these used 11 vCPU-minutes.", "Of these, the runs added for a study of the band edges with spin–orbit coupling (methods run: r²SCAN, r²SCAN+SOC) used 5.5 vCPU-minutes.", "A calculation may also rest on runs that weren't added for it."]}}